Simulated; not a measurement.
{"series": "Selective deposition: Ru(dmpd)₂ [bis(2,4-dimethylpentadienyl)ruthenium], after each inhibitor, on two surfaces. The first is bare Ru(0001), and the second is amorphous Si₃N₄ with 4.3 NH₂ and 4.3 NH per nm²", "what_changes": "the inhibitor", "about": "These values are gathered from the members' own records, and the series may have further members that aren't given here. A pair of members is compared in the methods that have both. The methods disagree on it if two put it in opposite orders, each by more than any stated margin, and it's otherwise too close to tell if one is within that margin. Signs are counted likewise. A percentage is null where the mean size is within the margin. Agreement between methods doesn't show that they're right.", "quantities": [{"quantity": "the inhibitor's binding energy on the first clean surface less that on the second, in eV, which is negative where the first binds it more strongly", "methods_and_checks": ["Plane-wave PAW DFT, on periodic slabs. Learned potentials quenched any glass and proposed the poses and paths, and r²SCAN+rVV10 refined the lowest, so it gives the structures, bond lengths and charges. The other functionals' energies are single points on those structures, with hybrids only where the slab has a gap. A lower pose or path may exist, and only a few sorts of first reaction were searched. This method's transition states missed our check against measurements: r²SCAN+rVV10 put 18 of 19, mostly of small molecules on silicon and metals, lower against the gas than experiments do, and was off by 0.38 eV on average (76% of their mean size, or 3.7 decades in a rate at 250 °C), and rev-vdW-DF2 by 0.30 eV (59%). A second check judged r²SCAN+rVV10's mean errors by pass marks that we fixed beforehand. Its measurements are mostly of small molecules, and its desorptions mostly of weakly bound ones, near 200 K. The 55 free-energy barriers to desorption from metals were 22% off, mostly too high, which passes, but is no better than guessing one value for all (rev-vdW-DF2 was 30% off, mostly too low, and misses). Without Au and Ag r²SCAN+rVV10's error is 32%, which would miss. The 31 on bare oxides and graphite were 18% off, which passes (rev-vdW-DF2 was 29% off, and misses). The 20 prefactors of desorption were 1.5 decades off, mostly too high, which only just passes, but is no better than guessing one value for all. The 16 free-energy barriers to a first reaction on metals were 26% off, mostly too low, which misses (rev-vdW-DF2 was 26% off, mostly too low, and misses). The 14 free-energy barriers to a layer's decomposition on metals were 51% off, mostly too high, which misses, and is no better than guessing one value for all (rev-vdW-DF2 was 50% off, and misses). The worst was four times too high, in a perfect layer that left its fragments no free site, and 3 more layers gave no value. The 10 chances that a precursor reacts at a collision were 4.2 decades off, too high in 8, which misses, and is no better than guessing one value for all (rev-vdW-DF2 was 4.0 decades off, too high in 8, and misses). About half of those references are our estimates from the dose that saturates a face, whereas the calculation is for its best site. The 12 chances that H₂ or CH₄ reacts at a collision with a metal were 1.6 decades off, too high in 12, which passes (rev-vdW-DF2 was 1.0 decades off, too high in 10, and passes). The 43 full layers' densities were 27% off, which misses. On metals the outcome was right for 42 of 43 molecules that react on heating, and 18 of 27 that leave whole, which misses. Another 5 of its slowest cases hadn't ended. No rate was checked for a precursor of Mo, Ru or Hf, on a native oxide, or for any precursor on a layer. These are calculated steps on ideal slabs, and no forecast of whether or where a film grows, even where the methods agree. A rule that we built on such steps called 22 of 50 published cases of selective deposition rightly (44%), where always saying “no selectivity” gets 25."], "members": [{"member": "BuSH [butanethiol]", "r²SCAN+rVV10": -1.31, "rev-vdW-DF2": -1.06, "optB88-vdW": -0.84}, {"member": "Hacac [acetylacetone (enol)]", "r²SCAN+rVV10": -1.45, "rev-vdW-DF2": -1.0, "optB88-vdW": -0.68}, {"member": "SiMe₂(NMe₂)₂ [bis(dimethylamino)dimethylsilane]", "r²SCAN+rVV10": -1.32, "rev-vdW-DF2": -0.97, "optB88-vdW": -0.74}, {"member": "SiMe₃(NMe₂) [(dimethylamino)trimethylsilane]", "r²SCAN+rVV10": -0.74, "rev-vdW-DF2": -0.47, "optB88-vdW": -0.3}, {"member": "aniline", "r²SCAN+rVV10": -2.59, "rev-vdW-DF2": -2.21, "optB88-vdW": -1.77}]}]}